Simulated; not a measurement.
{"formula": "CaSn(BO3)2", "space_group": "R-3", "property": "lattice thermal conductivity", "of": {"temperature_K": 300}, "method": {"name": "the phonons' Boltzmann equation with three-phonon, four-phonon and isotope scattering, and wave-like tunnelling between branches, on forces from r²SCAN", "program": "The DFT code, phono3py 4.13 and FourPhonon 1.3, with our own scripts for the force constants", "known_error": "In our test of r²SCAN near 300 K on 44 crystals that are bonded in three dimensions, it lay typically 13% above single crystals' measured values and 50% above polycrystals', and one in ten was off by a factor of 2."}, "notes": ["The crystal is taken as perfectly ordered, and any mixing of its elements on one kind of site, as in a solid solution, would usually lower the conductivity, and greatly if their masses differ widely.", "The conductivity is a mean over directions, for the perfect lattice as it is at 0 K, whether or not that survives to this temperature.", "The force constants were fitted to the forces in 142 randomly displaced supercells, with Born charges found by perturbation theory with r²SCAN.", "The strongest bonds set the cubic forces' share, which says little of a loosely held atom.", "The carriers' medians are weighted by the heat that each mode carries, and that of the free path needn't be the product of the other two. These medians follow whichever modes still carry the heat, so more scattering can raise them.", "Branches are counted from the lowest at each wavevector.", "The phonons' mesh has 1,089 wavevectors, and a listed mode's share of the heat is that of all its equivalent wavevectors together. The modes nearest Γ also stand for the longer waves that the mesh misses, so their shares, and those of the lowest frequencies, depend on the mesh.", "Tunnelling between branches is in the conductivity, and is left out of the shares of the heat and of the medians.", "The grains' walls are taken to scatter every phonon. The values by axis within one grain have the bulk crystal's tunnelling.", "Wavevectors q are in the reciprocal axes of the conventional cell.", "The values leave out spin–orbit coupling.", "The remaining notes are on the crystal's structure and ground state.", "The gap in r²SCAN is typically 20 to 30% too narrow, by our tests."], "values": {"conductivity_W_per_m_K": 11, "conductivity_by_axis_W_per_m_K": {"a": 13, "b": 13, "c": 7.7}, "isotopically_pure_conductivity_W_per_m_K": 12, "conductivity_in_100_nm_grains_W_per_m_K": 6.8, "conductivity_by_axis_within_one_100_nm_grain_W_per_m_K": {"a": 8.2, "b": 8.2, "c": 4.2}, "frequency_below_which_heat_is_carried_in_100_nm_grains_cm-1": {"50%": 102, "90%": 222}, "percent_of_heat_by_the_lowest_three_branches_in_100_nm_grains": 79, "lattice_thermal_diffusivity_mm2_per_s": 4.7, "isochoric_heat_capacity_MJ_per_m3_K": 2.37, "heat_carriers": {"median_free_path_nm": 54, "median_speed_km_per_s": 3.5, "median_lifetime_ps": 12, "percent_of_heat_capacity_that_carries_half_the_heat": 1.0}, "frequency_below_which_heat_is_carried_cm-1": {"50%": 81, "90%": 191}, "percent_of_heat_by_frequency_cm-1": {"0 to 25": 3, "25 to 50": 20, "50 to 75": 24, "75 to 100": 17, "100 to 125": 14, "125 to 150": 8, "150 to 175": 3, "175 to 200": 2, "200 to 225": 3, "225 to 250": 2, "over 250": 4}, "percent_of_heat_by_branch": {"1": 24, "2": 35, "3": 28, "4": 2, "5": 1, "6": 2, "7 to 30": 8}, "modes_that_carry_the_most_heat": [{"branch": 3, "at": "q = (1/11, 0, 0)", "equivalent_wavevectors": 6, "frequency_cm-1": 59, "speed_km_per_s": 8.0, "lifetime_ps": 27, "percent_of_heat": 5.8}, {"branch": 2, "at": "q = (1/11, 0, 0)", "equivalent_wavevectors": 6, "frequency_cm-1": 34, "speed_km_per_s": 4.9, "lifetime_ps": 56, "percent_of_heat": 4.5}, {"branch": 2, "at": "q = (1/11, 0, 1/3)", "equivalent_wavevectors": 6, "frequency_cm-1": 36, "speed_km_per_s": 3.7, "lifetime_ps": 90, "percent_of_heat": 3.6}, {"branch": 3, "at": "q = (0, 0, 1/3)", "equivalent_wavevectors": 2, "frequency_cm-1": 41, "speed_km_per_s": 5.8, "lifetime_ps": 73, "percent_of_heat": 2.9}, {"branch": 1, "at": "q = (0, 1/11, 1/3)", "equivalent_wavevectors": 6, "frequency_cm-1": 38, "speed_km_per_s": 3.8, "lifetime_ps": 67, "percent_of_heat": 2.9}, {"branch": 1, "at": "q = (1/11, 0, 1/3)", "equivalent_wavevectors": 6, "frequency_cm-1": 35, "speed_km_per_s": 3.9, "lifetime_ps": 58, "percent_of_heat": 2.6}, {"branch": 3, "at": "q = (0, 1/11, 1/3)", "equivalent_wavevectors": 6, "frequency_cm-1": 65, "speed_km_per_s": 6.7, "lifetime_ps": 16, "percent_of_heat": 2.0}, {"branch": 1, "at": "q = (1/11, 0, 0)", "equivalent_wavevectors": 6, "frequency_cm-1": 24, "speed_km_per_s": 3.5, "lifetime_ps": 42, "percent_of_heat": 1.7}], "heat_capacity_weighted_anharmonic_linewidth_percent_of_frequency": 1.2, "cubic_forces_at_classical_thermal_displacements_percent_of_harmonic": 13, "four_phonon_percent_of_heat_carrying_phonons_scattering": 4, "tunnelling_percent_of_conductivity": 2}, "structure": {"cell": {"a": 4.868, "c": 16.104}, "sites": [["Ca", "3a", 0, 0, 0], ["Sn", "3b", 0, 0, 0.5], ["B", "6c", 0, 0, 0.2396], ["O", "18f", 0.0292, 0.7331, 0.2419]], "relaxed_in": "r²SCAN", "starting_structure": "a measured one from the Crystallography Open Database"}, "ground_state": {"method": "r²SCAN", "program": "dft", "energy_above_hull_meV_per_atom": 0, "magnetic_order": "none"}, "notes_on_the_results": {"notes": ["The conductivity would be 4% higher without four-phonon scattering, and unchanged in the relaxation-time approximation.", "Our own correction for the longest sound waves, which phono3py's mesh samples poorly, gives 13% of the conductivity.", "Tunnelling isn't calculated again for the mean values without four-phonon scattering, with one isotope of each element and in grains, but is held at 0.25 W/(m K).", "By the fitted force constants, the lowest optical mode at Γ is 170 cm⁻¹, with 46% of its kinetic energy on Ca, 42% on O and 11% on Sn; and the lowest mode of the waves that double the cell, at q = (0, 0, 3/2), is 82 cm⁻¹, moving the atoms mostly perpendicular to c, with 55% of its kinetic energy on Sn and 37% on O.", "A separate calculation of its harmonic spectrum, by frozen waves, found no imaginary mode at its own wavevectors."]}, "run_times": {"this_property": ["Drawing of randomly displaced supercells: 2 s on 4 vCPUs (AMD EPYC).", "r²SCAN single point, 142 runs: from 6 s (30 atoms, 2×2×2 k-mesh) to 24 s (50 atoms, 2×2×2 k-mesh) on 4 vCPUs (AMD EPYC), summing to 33 min.", "r²SCAN single point, 4 runs (50 atoms, 12 k-points): 10 to 12 s each on 16 vCPUs (AMD EPYC), summing to 44 s.", "r²SCAN DFPT permittivity and Born charges with their ground state (10 atoms, 98 k-points, further k-points of its own for the field's response): 7 s on 16 vCPUs (AMD EPYC).", "phono3py and FourPhonon, phonon Boltzmann transport with three-phonon scattering and randomly sampled four-phonon processes, after a fit of force constants to given forces (10 atoms, 1,089 three-phonon q-points): 4.5 min on 16 vCPUs (AMD EPYC).", "Together these used 3.6 vCPU-hours."]}}